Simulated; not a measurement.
{"formula": "Mg2HgCdSe4", "space_group": "I-42m", "property": "Bader charges", "method": {"name": "r²SCAN+rVV10, with Bader's analysis of the density", "program": "our DFT code", "known_error": "In our tests on over 100 crystals, our DFT code's and VASP's mean charges of an element differed by 0.01 e in the median, and by about 0.3 e at most, in perchlorates, where our DFT code's match a calculation with all the electrons."}, "notes": ["A Bader charge is not an oxidation state: in a salt it's usually smaller, and in an alloy it also counts how the atoms share the space.", "Our own script averages the atoms' charges, and gives any maximum of the density on a bond between two like atoms of a non-metal or metalloid to those atoms.", "The values leave out spin–orbit coupling.", "The remaining notes are on the crystal's structure and ground state.", "The gap in r²SCAN+rVV10 is typically 20 to 30% too narrow, by our tests.", "With spin–orbit coupling a gap in r²SCAN+rVV10 is usually too narrow, so it needn't be nearer the real one than the gap without."], "values": {"mean_charges_e": {"Mg": 1.65, "Hg": 0.44, "Cd": 0.81, "Se": -1.14}, "mean_basin_volumes_Å3": {"Mg": 6.8, "Hg": 27.0, "Cd": 22.0, "Se": 39.0}}, "structure": {"cell": {"a": 6.044, "c": 11.96}, "sites": [["Mg", "4d", 0, 0.5, 0.25], ["Hg", "2a", 0, 0, 0], ["Cd", "2b", 0, 0, 0.5], ["Se", "8i", 0.2481, 0.2481, 0.3685]], "relaxed_in": "r²SCAN+rVV10", "starting_structure": "a calculated one from the Alexandria database"}, "ground_state": {"method": "r²SCAN+rVV10", "program": "our DFT code", "energy_above_hull_meV_per_atom": 26, "magnetic_order": "none"}, "run_times": {"this_property": ["Our DFT code, r²SCAN+rVV10 single point with Bader charges (8 atoms, 200 k-points): 14 s on 4 vCPUs (AMD EPYC)."]}}